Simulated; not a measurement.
{"formula": "Cs2Ac2NpSe6", "space_group": "C2/m", "property": "relaxed structure and formation energy", "method": {"name": "r²SCAN+rVV10", "program": "dft", "known_error": "On compounds of Pa to Cm in our tests, with or without rVV10, it missed over 50 measured formation enthalpies by 0.07 to 0.08 eV per atom and 147 volumes by 2.2% on average."}, "notes": ["A learned potential took the relaxation's first steps, and DFT finished it. No distortion of lower symmetry was looked for, except any that an order of spins or orbitals brings, so the crystal may be unstable against one.", "The values with spin–orbit coupling rest on a further run, with no atom moved and the spins started along c. All the others leave it out. With Pa to Cm we haven't tested the coupling's effect on the formation energy against measurement, and it can differ much between functionals and between programs.", "The hull is built from a list of measured and predicted phases of these elements, in the same method. Most of those were relaxed by a learned potential and then loosely by DFT, which in a few left the potential's cell as it was.", "In our tests the cohesive energies of Th to Cm missed by up to 1 eV per atom.", "A label such as Se1 counts that element's sites, in the structure's order.", "The formation energy is relative to bcc Cs, fcc Ac, α-Np and trigonal Se.", "Our list of phases has no other structure of this formula, so none was compared.", "A partly filled 5f shell has several states in r²SCAN, and a calculation can end in one that is up to 0.1 eV per atom above the lowest, with another gap and another ranking of the magnetic orders.", "The moments on neptunium are the spins alone, without the orbital moment, which opposes the spin and is usually as large or larger. The real moments on neptunium, and their order, may be quite different, or they may vanish.", "Actinium and neptunium have no stable isotopes, so this crystal is radioactive.", "With spin–orbit coupling a gap in r²SCAN+rVV10 is usually too narrow, so it needn't be nearer the real one than the gap without.", "r²SCAN+rVV10 can choose the wrong magnetic order, or give one to a crystal that really has none."], "caution": "Some of these results are doubtful; see the notes after them.", "values": {"formation_energy_eV_per_atom": -1.942, "energy_above_hull_meV_per_atom": 45, "cohesive_energy_eV_per_atom": 4.7, "band_gap_eV": 1.41, "gap_is_direct": true, "least_direct_gap_eV": 1.41, "density_g_per_cm3": 5.5, "volume_Å3_per_atom": 39.27, "magnetic_order": "antiferromagnetic", "kind_of_order_is_decided_in_this_method": true, "net_moment_μB_per_formula_unit": 0.0, "formation_energy_with_spin_orbit_eV_per_atom": -1.937, "band_gap_with_spin_orbit_eV": 1.23, "dimensions_of_bonding": 3, "is_polar": false, "nearest_neighbours_Å": {"Np–Se": 2.85, "Ac–Se": 3.1, "Cs–Se": 3.63}, "neighbours": {"Cs": "6 Se (2 at 3.63, 2 at 3.64 and 2 at 3.73 Å)", "Ac": "6 Se (2 at 3.10, 2 at 3.11 and 2 at 3.12 Å) [AcSe₆ octahedron, angles 79 to 97°]", "Np": "6 Se (2 at 2.85 and 4 at 2.86 Å) [NpSe₆ octahedron]", "Se1": "1 Np at 2.85 Å, 2 Ac at 3.11 Å and 2 Cs at 3.63 Å", "Se2": "1 Np at 2.86 Å, 2 Ac at 3.10 and 3.12 Å and 2 Cs at 3.64 and 3.73 Å"}, "lowest_mixture_of_other_formulas": [{"formula": "CsAcSe2", "space_group": "R-3m", "share_of_atoms": 0.364, "formation_energy_eV_per_atom": -2.103, "structure_is_from": "Alexandria"}, {"formula": "CsNpSe2", "space_group": "P6_3/mmc", "share_of_atoms": 0.364, "formation_energy_eV_per_atom": -1.803, "structure_is_from": "Alexandria"}, {"formula": "AcSe2", "space_group": "P2_1/c", "share_of_atoms": 0.273, "formation_energy_eV_per_atom": -2.076, "structure_is_by_analogy": true}], "energy_above_that_mixture_meV_per_atom": 45}, "structure": {"cell": {"a": 7.744, "b": 13.252, "c": 8.821, "beta": 107.38}, "sites": [["Cs", "4g", 0, 0.1724, 0], ["Ac", "4h", 0, 0.3343, 0.5], ["Np", "2c", 0, 0, 0.5], ["Se", "4i", 0.24, 0, 0.3106], ["Se", "8j", 0.2191, 0.155, 0.6894]], "relaxed_in": "r²SCAN+rVV10", "before_relaxation": {"source": "a calculated one from the Alexandria database", "space_group": "C2/m", "cell": {"a": 7.815, "b": 13.367, "c": 8.944, "beta": 107.14}, "sites": [["Cs", "4g", 0, 0.1708, 0], ["Ac", "4h", 0, 0.3342, 0.5], ["Np", "2c", 0, 0, 0.5], ["Se", "4i", 0.2416, 0, 0.3142], ["Se", "8j", 0.2172, 0.1555, 0.6858]]}}, "notes_on_the_results": {"notes": ["Through its 6 Se, Ac shares edges with 3 Ac and 3 Np. Through its 6 Se, Np shares edges with 6 Ac. That count leaves out Cs.", "Its gap is called direct or indirect in the zone of the magnetic cell, which is twice as large as the crystal's primitive cell and folds its bands. r²SCAN puts the filled 5f levels of neptunium too high and the empty ones too low, so the real gap may be much wider than r²SCAN's.", "Its band edges weren't searched for again with spin–orbit coupling, so its gap with that may be too wide."]}, "run_times": {"relaxation_and_ground_state": ["The learned potential PET-OMat, first guess at the structure, which DFT may not use (11 atoms): 8 s on 4 vCPUs (AMD EPYC).", "r²SCAN+rVV10 single point, 7 runs (11 atoms, spin-polarised): from 3.2 min (24 k-points, light settings) to 4.7 min (3×3×3 k-mesh) on 4 vCPUs (Intel Xeon), summing to 28 min.", "r²SCAN+rVV10 single point, 5 runs (22 atoms, spin-polarised, light settings): from 64 s (12 k-points) to 4.1 min (18 k-points) on 16 vCPUs (Intel Xeon), summing to 11 min.", "r²SCAN+rVV10 relaxation, 4 runs (spin-polarised): from 4.3 min (11 atoms, 100 k-points, 4 steps) to 7.2 min (22 atoms, 60 k-points, 2 steps) on 16 vCPUs (Intel Xeon), summing to 22 min.", "r²SCAN+rVV10 single point with band energies, 3 runs (22 atoms, 60 k-points, spin-polarised): from 4.3 min (bands at 70 k-points) to 5.7 min (bands at 15 k-points) on 32 vCPUs (AMD EPYC), summing to 15 min.", "r²SCAN+rVV10 single point with band energies (22 atoms, 8 k-points, bands at 10 k-points, spin-polarised): 4.3 min on 16 vCPUs (Intel Xeon).", "r²SCAN+rVV10+SOC single point with band energies (22 atoms, 8 k-points, bands at 10 k-points): 14 min on 32 vCPUs (AMD EPYC).", "Together these used 28 vCPU-hours."]}}